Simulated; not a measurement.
{"formula": "Ba2ZrSnO6", "space_group": "Fm-3m", "property": "dielectric response", "method": {"name": "r²SCAN perturbation theory, at 0 K", "program": "dft", "known_error": "In our tests against measurements, in r²SCAN, electronic permittivities under 5, in transition metals' compounds, were typically 10% off (4 crystals), and static ones from 20 to 40 were 16% off (20, mostly measured at room temperature)."}, "notes": ["The indices and the reflectance, at normal incidence, hold well below the gap and above the vibrations, and the polarisability is by Clausius and Mossotti's relation.", "Tensors have x along a and y in the plane of a and b, and a Born tensor is that of the atom at its site's listed position, with a row for each direction of the field.", "The listed frequencies are harmonic, at Γ and transverse, with each degenerate set given once. Stability away from Γ wasn't calculated.", "The values leave out spin–orbit coupling.", "The remaining notes are on the crystal's structure and ground state.", "The gap in r²SCAN is typically 20 to 30% too narrow, by our tests."], "values": {"static_permittivity": 24.3, "electronic_permittivity": 4.28, "ionic_permittivity": 20.0, "refractive_index": 2.07, "principal_refractive_indices": [2.068, 2.068, 2.068], "birefringence": 0.0, "reflectance_below_the_gap": 0.121, "electronic_polarisability_Å3_per_formula_unit": 18.0, "static_permittivity_tensor": [[24.3, 0, 0], [0, 24.3, 0], [0, 0, 24.3]], "electronic_permittivity_tensor": [[4.28, 0, 0], [0, 4.28, 0], [0, 0, 4.28]], "born_charges_e": [{"site": "Ba", "mean": 2.73}, {"site": "Zr", "mean": 5.57}, {"site": "Sn", "mean": 4.75}, {"site": "O", "mean": -2.63, "tensor": [[-3.87, 0, 0], [0, -2.01, 0], [0, 0, -2.01]]}], "infrared_active_frequencies_cm-1": [123, 252, 288, 572], "permittivity_that_each_adds": [8.4, 10.3, 0.05, 1.26], "other_optical_frequencies_cm-1": [82, 110, 238, 371, 527, 776], "highest_polar_longitudinal_frequency_cm-1": 703}, "structure": {"cell": {"a": 8.332}, "sites": [["Ba", "8c", 0.25, 0.25, 0.25], ["Zr", "4a", 0, 0, 0], ["Sn", "4b", 0.5, 0.5, 0.5], ["O", "24e", 0.2514, 0, 0]], "relaxed_in": "r²SCAN", "starting_structure": "a calculated one from the Materials Project"}, "ground_state": {"method": "r²SCAN", "program": "dft", "energy_above_hull_meV_per_atom": 0, "magnetic_order": "none"}, "notes_on_the_results": {"notes": ["Of the 20.0 that the ions add to the mean permittivity, 10.3 comes from the vibration at 252 cm⁻¹ (kinetic energy 62% O, 26% Zr and 11% Sn) and 8.40 from that at 123 cm⁻¹ (52% Ba, 22% O and 17% Sn). The polar vibrations' mean frequency, weighted by what each adds and taken over inverse squares, is 166 cm⁻¹.", "The lowest optical vibration's kinetic energy is 100% O, and the highest one's 100% O.", "The structure's symmetry forbids piezoelectricity."]}, "run_times": {"this_property": ["r²SCAN DFPT Γ-point phonons, permittivity and Born charges with their ground state (10 atoms, 4×4×4 k-mesh, further k-points of its own for the field's response): 29 s on 4 vCPUs (AMD EPYC)."]}}